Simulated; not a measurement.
{"formula": "Sr3YIrO6", "space_group": "R-3c", "property": "lattice thermal conductivity", "of": {"temperature_K": 600}, "method": {"name": "the phonons' Boltzmann equation with three-phonon, four-phonon and isotope scattering, and wave-like tunnelling between branches, on forces from r²SCAN", "program": "The DFT code, phono3py 4.13 and FourPhonon 1.3, with our own scripts for the force constants", "known_error": "In our test of r²SCAN near 300 K on 7 crystals with such strongly damped phonons, it was typically a factor of 1.4 from the measured value, and mostly too low."}, "notes": ["The crystal is taken as perfectly ordered, and any mixing of its elements on one kind of site, as in a solid solution, would usually lower the conductivity, and greatly if their masses differ widely.", "The conductivity is a mean over directions, for the perfect lattice as it is at 0 K, whether or not that survives to this temperature.", "The force constants were fitted to the forces in 64 randomly displaced supercells, with Born charges found by perturbation theory with r²SCAN.", "The strongest bonds set the cubic forces' share, which says little of a loosely held atom.", "The carriers' medians are weighted by the heat that each mode carries, and that of the free path needn't be the product of the other two. These medians follow whichever modes still carry the heat, so more scattering can raise them.", "Branches are counted from the lowest at each wavevector.", "The phonons' mesh has 375 wavevectors, and a listed mode's share of the heat is that of all its equivalent wavevectors together. The modes nearest Γ also stand for the longer waves that the mesh misses, so their shares, and those of the lowest frequencies, depend on the mesh.", "Tunnelling between branches is in the conductivity, and is left out of the shares of the heat and of the medians.", "Wavevectors q are in the reciprocal axes of the conventional cell.", "The values leave out spin–orbit coupling.", "The remaining notes are on the crystal's structure and ground state.", "In our tests on compounds of Rh, Ir, Pd, Pt or Au with oxygen or a halogen, the gap in r²SCAN was typically 30 to 50% narrower than HSE06's, which may itself be too wide.", "With spin–orbit coupling a gap in r²SCAN is usually too narrow, so it needn't be nearer the real one than the gap without."], "caution": "Some of these results are doubtful; see the notes after them.", "values": {"conductivity_W_per_m_K": 2.8, "conductivity_by_axis_W_per_m_K": {"a": 2.3, "b": 2.3, "c": 3.9}, "isotopically_pure_conductivity_W_per_m_K": 2.8, "conductivity_in_100_nm_grains_W_per_m_K": 2.4, "conductivity_by_axis_within_one_100_nm_grain_W_per_m_K": {"a": 2.0, "b": 2.0, "c": 3.3}, "frequency_below_which_heat_is_carried_in_100_nm_grains_cm-1": {"50%": 79, "90%": 195}, "percent_of_heat_by_the_lowest_three_branches_in_100_nm_grains": 62, "lattice_thermal_diffusivity_mm2_per_s": 1.0, "isochoric_heat_capacity_MJ_per_m3_K": 2.76, "heat_carriers": {"median_free_path_nm": 11, "median_speed_km_per_s": 2.9, "median_lifetime_ps": 3.2, "percent_of_heat_capacity_that_carries_half_the_heat": 1.1}, "frequency_below_which_heat_is_carried_cm-1": {"50%": 73, "90%": 173}, "percent_of_heat_by_frequency_cm-1": {"0 to 50": 31, "50 to 100": 41, "100 to 150": 15, "150 to 200": 4, "200 to 250": 2, "250 to 300": 1, "over 300": 4}, "percent_of_heat_by_branch": {"1": 18, "2": 22, "3": 27, "4": 7, "5": 5, "6": 1, "7 to 66": 20}, "modes_that_carry_the_most_heat": [{"branch": 3, "at": "q = (1/5, 0, 0)", "equivalent_wavevectors": 6, "frequency_cm-1": 41, "speed_km_per_s": 5.1, "lifetime_ps": 9.7, "percent_of_heat": 4.6}, {"branch": 3, "at": "q = (0, 0, 1/5)", "equivalent_wavevectors": 2, "frequency_cm-1": 36, "speed_km_per_s": 6.1, "lifetime_ps": 26, "percent_of_heat": 4.3}, {"branch": 3, "at": "q = (0, 1/5, 1/5)", "equivalent_wavevectors": 6, "frequency_cm-1": 52, "speed_km_per_s": 5.2, "lifetime_ps": 6.3, "percent_of_heat": 2.5}, {"branch": 1, "at": "q = (1/5, 0, 0)", "equivalent_wavevectors": 6, "frequency_cm-1": 22, "speed_km_per_s": 2.8, "lifetime_ps": 17, "percent_of_heat": 2.5}, {"branch": 2, "at": "q = (1/5, 0, 0)", "equivalent_wavevectors": 6, "frequency_cm-1": 24, "speed_km_per_s": 3.1, "lifetime_ps": 14, "percent_of_heat": 2.4}, {"branch": 3, "at": "q = (1/5, 0, 1/5)", "equivalent_wavevectors": 6, "frequency_cm-1": 55, "speed_km_per_s": 5.3, "lifetime_ps": 5.7, "percent_of_heat": 2.4}, {"branch": 2, "at": "q = (0, 1/5, 1/5)", "equivalent_wavevectors": 6, "frequency_cm-1": 32, "speed_km_per_s": 3.3, "lifetime_ps": 15, "percent_of_heat": 2.4}, {"branch": 2, "at": "q = (1/5, 0, 1/5)", "equivalent_wavevectors": 6, "frequency_cm-1": 31, "speed_km_per_s": 3.2, "lifetime_ps": 15, "percent_of_heat": 2.2}], "heat_capacity_weighted_anharmonic_linewidth_percent_of_frequency": 4.1, "cubic_forces_at_classical_thermal_displacements_percent_of_harmonic": 21, "four_phonon_percent_of_heat_carrying_phonons_scattering": 10, "tunnelling_percent_of_conductivity": 19}, "structure": {"cell": {"a": 9.774, "c": 11.408}, "sites": [["Sr", "18e", 0.369, 0, 0.25], ["Y", "6a", 0, 0, 0.25], ["Ir", "6b", 0, 0, 0], ["O", "36f", 0.0224, 0.1793, 0.3869]], "relaxed_in": "r²SCAN", "starting_structure": "a guess, made by putting other elements into another crystal's structure, and relaxing or resizing it with learned potentials"}, "ground_state": {"method": "r²SCAN", "program": "dft", "energy_above_hull_meV_per_atom": 0, "magnetic_order": "none"}, "notes_on_the_results": {"notes": ["The conductivity would be 9% higher without four-phonon scattering, and unchanged in the relaxation-time approximation.", "Our own correction for the longest sound waves, which phono3py's mesh samples poorly, gives 9% of the conductivity.", "The grains' walls are taken to scatter every phonon. The conductivity in grains includes 0.53 W/(m K) of tunnelling, which was calculated again with the walls' scattering added to the modes' widths. The values by axis within one grain include tunnelling.", "Tunnelling isn't calculated again for the mean values without four-phonon scattering and with one isotope of each element, but is held at 0.53 W/(m K).", "By the fitted force constants, the lowest optical mode at Γ is 107 cm⁻¹, moving the atoms mostly perpendicular to c, with 71% of its kinetic energy on Sr and 23% on Y; and the lowest mode of the waves that double the cell, at q = (1/2, 0, 1/2), is 66 cm⁻¹, moving the atoms mostly perpendicular to c, with 41% of its kinetic energy on Sr, 28% on Ir, 16% on Y and 15% on O. A mode can be low because its atoms are heavy, so these shares needn't show which atom is held most loosely.", "At 600 K its phonons are strongly damped. Heat then also shifts their frequencies, which is left out, and can change the value by a third or more.", "A separate calculation of its harmonic spectrum, by frozen waves, found no imaginary mode at its own wavevectors."]}, "run_times": {"this_property": ["Drawing of randomly displaced supercells: 2 s on 4 vCPUs (AMD EPYC).", "r²SCAN single point, 56 runs: from 11 s (88 atoms, 4 k-points) to 42 s (110 atoms, 2×2×2 k-mesh) on 16 vCPUs (AMD EPYC), summing to 17 min.", "r²SCAN single point, 12 runs (66 atoms, 4 k-points): 24 to 34 s each on 4 vCPUs (AMD EPYC), summing to 5.8 min.", "r²SCAN DFPT permittivity and Born charges with their ground state (22 atoms, 54 k-points, further k-points of its own for the field's response): 20 s on 16 vCPUs (AMD EPYC).", "phono3py and FourPhonon, phonon Boltzmann transport with three-phonon scattering and randomly sampled four-phonon processes, after a fit of force constants to given forces (22 atoms, 375 three-phonon q-points): 4.8 min on 16 vCPUs (Intel Xeon).", "Together these used 6.4 vCPU-hours."]}}